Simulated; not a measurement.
{"formula": "Ca3N2", "space_group": "R-3c", "property": "point defect", "of": {"defect": "O on N's site"}, "method": {"name": "r²SCAN supercell at one k-point, searched from several starting structures in PBEsol, relaxed in VASP, given its energies by single points in our DFT code, corrected for its size, and set against HSE06's band edges", "program": "VASP 6.6.1 for the supercells' structures, with our DFT code for their energies, our DFT code for the band edges and the permittivity, and pydefect 0.10.1 for the correction", "known_error": "Twenty donors' levels were 0.15 eV from measured ones on average, but the seven deeper than 0.1 eV were 0.4 off and the worst 1.4; formation energies were 0.5 eV off for Schottky and Frenkel pairs, nearly all in halides, and a like calculation of neutral oxygen vacancies was 0.8 eV off. All those tests but the oxygen vacancies' had VASP's energies for the supercells, and not our DFT code's. The cells weren't relaxed again in our DFT code, which would usually change the energies only slightly."}, "notes": ["Charges from +1 to −1 were calculated, in a supercell of 60 atoms whose images lie 10.9 Å apart. There, at one mean-value k-point, away from Γ, VASP relaxed ten defect structures with PBEsol, and then, with r²SCAN, the best at each charge that the defect held. A relaxation stops, often at its first step in the second functional, once it is predicted to gain under 4 meV more in the first or 8 meV in the second, and that gain is counted. One that runs out of steps may have up to 50 meV left. The size correction (after Kumagai and Oba) uses a static permittivity of 13 to 20 by axis.", "Only the nearest neighbours are listed, so longer bonds may be left out.", "The remaining notes are on the crystal's structure and ground state.", "A real form can lie above another if it is made at high pressure or temperature. DFT can also misrank two forms, as r²SCAN puts rutile above anatase, and hcp Co above bcc.", "The gap in r²SCAN is typically 20 to 30% too narrow, by our tests."], "caution": "Some of these results are doubtful; see the notes after them.", "structure": {"cell": {"a": 6.162, "c": 16.507}, "sites": [["Ca", "18e", 0.2991, 0, 0.25], ["N", "12c", 0, 0, 0.1461]], "relaxed_in": "r²SCAN", "starting_structure": "a calculated one from the Materials Project"}, "values": {"host_band_gap_eV": 1.72, "stable_charges": [1, 0], "further_charges_may_be_stable": true, "transition_levels": [{"charges": "+1/0", "above_valence_band_eV": 1.7, "below_conduction_band_eV": 0.02, "kind": "shallow donor"}], "formation_energy_with_fermi_level_at_valence_band_top_eV": {"+1": -0.85, "0": 0.84}, "formation_energy_with_fermi_level_in_mid_gap_eV": 0.01, "growth_for_these_energies": {"favours_the_defect": "most", "chemical_potentials_from_elements_at_0_K_eV": {"O": -5.73, "N": -1.28}, "in_equilibrium_with": ["solid Ca₂N from the Materials Project", "solid CaO from the Materials Project"]}}, "ground_state": {"method": "r²SCAN", "program": "our DFT code", "energy_above_hull_meV_per_atom": 17, "magnetic_order": "none"}, "notes_on_the_results": {"notes": ["Aligned by the mean electrostatic potential, HSE06's valence-band top lies 0.50 eV below r²SCAN's, and its conduction-band bottom 0.01 eV above r²SCAN's, whose gap is 1.21 eV with the supercell's settings. Unless it is said below, a deep level stays put while those edges move, so its depth changes by that edge's shift.", "The formation energies and levels are from single points in our DFT code with r²SCAN, at the same k-point, on the structures that VASP relaxed: the perfect cell's and the defect's at a charge of +1. The elements' energies are our DFT code's too, as the chemical potentials are. The structures, the spins, the orbitals that decide which states count and the band masses are VASP's. So are r²SCAN's own gap and band edges above.", "The level (+1/0) is shallow: no deeper state of its electron was found by a search that began in PBEsol, and a hydrogen-like model with a calculated band mass of 0.3 free-electron masses binds it by roughly 0.018 eV.", "At a charge of +1, it has 6 Ca at 2.42 to 2.53 Å, where N had 6 Ca at 2.40 to 2.52 Å.", "At a charge of −1 the extra electrons spread widely from each of the search's usual starting structures that settled in PBEsol, whose conduction band lies too low. So four distorted starting structures were relaxed again at a k-point where that band lies 0.52 eV higher. None gave a settled structure with those electrons localised in the gap. A DX centre isn't ruled out.", "N₂ and O₂ are taken as no richer than at 1000 K and 1 bar, and all else is at 0 K. With the Fermi level less than 0.85 eV above the valence-band top its energy is below zero, so it would form until it had pushed the Fermi level back.", "The remaining notes are on the crystal's structure and ground state.", "The crystal lies 17 meV per atom above another structure of this formula, one from the Materials Project in space group Ia-3."]}, "run_times": {"this_property": ["Our DFT code, r²SCAN single point (10 atoms, 4×4×4 k-mesh): 5 s on 4 vCPUs (Intel Xeon 6975P-C).", "Our DFT code, HSE06 single point with band energies (10 atoms, 108 k-points, bands at 1 k-point): 48 s on 16 vCPUs (Intel Xeon).", "Our DFT code, r²SCAN single point with band energies (10 atoms, 100 k-points, bands at 4 k-points): 6 s on 4 vCPUs (Intel Xeon).", "Our DFT code, r²SCAN DFPT Γ-point phonons, permittivity and Born charges with their ground state (10 atoms, 5×5×5 k-mesh, further k-points of its own for the field's response): 27 s on 16 vCPUs (AMD EPYC).", "pydefect, finite-size charge corrections, 9 runs: 2 to 3 s each on 4 vCPUs, summing to 22 s.", "Our DFT code, r²SCAN single point, 2 runs (60 atoms, 1 k-point): 23 s (charged cell) and 26 s on 4 vCPUs (Intel Xeon).", "Its runs, timed or not, include those on the perfect crystal, and any on an element, but not those behind its hull of competing phases."]}}